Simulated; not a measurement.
{"material": "amorphous SiO₂/largely crystalline HfO₂ with an oxide layer of 75% Ba and 25% Po", "family": "dipole layers between amorphous silica and largely crystalline hafnia", "design": {"dopant": "Ba", "codopant": "Po", "share": 25}, "added_cations_1e14_per_cm2": {"Ba": 5.44, "Po": 1.81}, "method": "Learned potentials made this structure. NEP89 quenched the two films, and PET-MAD relaxed them, and then, with every mass set to 25 u, melted the middle of the stack at 5000 K, held it at 3200 K for 4.5 ps, cooled it to 1400 K in 9 ps and then to 100 K, and relaxed it. r²SCAN at 500 eV (PAW, Γ point, dipole correction) then relaxed it for up to 12 steps, towards 0.12 eV/Å. Atoms tagged 0 stayed where the potentials put them, and those tagged 2 moved as one body. The undoped stacks' and crystalline oxides' values were calculated beforehand in the DFT code, with the same PAW files. A threshold shift is the vacuum step of a blank, which is the same stack with a layer of HfO₂, less this stack's.", "check_against_measurements": "This method missed its check: for six elements, differences between mean shifts were 0.32 V off, where 0.25 was allowed and predicting no change gives 0.44. That supports a large change's direction, and not its size. The other quantities are unchecked. No measured shift was compared for Ba. No measured shift was compared for Po.", "limits": "There is no silicon channel, gate metal or fixed charge, and the layer was put at the interface by hand. The potentials have no explicit long-range electrostatics. PET-MAD's energies favour large dipoles more than r²SCAN's do, so it probably exaggerates differences between layers. The slab's free faces can set its gap. The melt's height is fixed by an assumed volume for each oxide, which the added thickness mostly repeats.", "note": "This is one small glass. Its step scatters from glass to glass by 0.6 to 1.2 V, depending on the layer, so only the mean of many is a prediction. A state's shares are as the DFT code divides it among the atoms, and another division would give other shares.", "zero_of_the_shifts": "The blank only adds HfO₂ to HfO₂, which should shift nothing, yet its vacuum step lies 0.26 ± 0.05 V from that of the stack with no layer, for an unknown cause. So the zero of these shifts is unsure by about that much, and those from the blank were mostly more negative than the measured ones.", "threshold_shift_of_all_cells_V": {"mean": -1.208, "standard_error": 0.083, "cells": 128, "mean_from_the_stack_with_no_layer": -0.944}, "r2SCAN": {"vacuum_step_hafnia_less_silica_eV": 0.413, "slab_gap_eV": 2.978, "highest_filled_state_shares": {"O": 0.95, "Si": 0.0, "Hf": 0.05, "Ba": 0.0, "Po": 0.0}, "lowest_empty_state_shares": {"O": 0.52, "Si": 0.04, "Hf": 0.01, "Ba": 0.03, "Po": 0.41}, "threshold_shift_V": -1.704, "largest_force_left_eV_per_angstrom": 0.365, "dopants": {"Ba": {"effective_coordination_number": 4.8, "oxygen_bond_angstrom": 2.653, "share_of_its_oxygens_on_Si": 0.36, "share_of_its_oxygens_on_Hf": 0.6}, "Po": {"effective_coordination_number": 3.06, "oxygen_bond_angstrom": 2.043, "share_of_its_oxygens_on_Si": 0.33, "share_of_its_oxygens_on_Hf": 0.33}}, "Si_O_Si_bridges": 45, "oxygens_on_one_Si": 7, "O_O_bonds": 0}, "structure_from_the_learned_potentials": {"cell_angstrom": [10.5, 10.5, 30.0], "elements": "O Si O Si O O O Si Si Si Si O O O O O O O Si O O O O O O O O Si Si O O O Si Si Si Si O O O O O Si O Si Si O O Si O O O Si Si Si O O Si O O O O O O O O O O Si Si O O Si O O O Hf Hf O O O O Hf Hf O O Hf O O O Hf Hf O Hf O O O O O O Hf Hf Hf O Hf Hf O O O O O O O O O Hf Hf Hf O O O O Hf Hf O O O Hf O O Hf O Hf Hf O Hf O O O O Hf O O O O O Ba O Ba Ba O O O O Ba O Ba Ba Po O O Po O", "tags": "000111001000100001110011001000101100001100001110000111111100111110111110122111221122221221111121112222111211111111122221222222111121212122122222111111111111111111", "positions_angstrom": [[5.39, 8.342, 5.939], [2.246, 3.444, 6.023], [2.34, 6.485, 8.007], [1.981, 8.289, 12.039], [8.904, 5.29, 10.662], [1.274, 7.148, 12.942], [1.194, 2.421, 5.306], [0.856, 8.887, 6.522], [7.678, 4.081, 10.156], [4.861, 2.137, 6.638], [2.404, 6.354, 6.378], [0.125, 1.775, 7.631], [9.125, 8.935, 13.086], [1.341, 10.381, 6.084], [5.27, 7.155, 8.255], [6.27, 3.005, 6.65], [5.158, 4.375, 8.498], [3.928, 3.029, 10.476], [2.825, 1.914, 10.9], [6.542, 3.516, 16.474], [3.773, 2.955, 5.731], [7.704, 4.504, 8.534], [9.609, 0.883, 12.13], [7.066, 0.487, 15.035], [3.962, 6.274, 6.01], [1.108, 8.76, 8.119], [2.2, 7.94, 10.446], [6.443, 4.4, 7.503], [5.823, 9.786, 6.553], [7.312, 9.922, 5.964], [7.653, 0.313, 10.486], [1.628, 7.661, 5.783], [6.248, 0.837, 13.731], [8.23, 1.478, 11.472], [0.986, 2.712, 8.611], [5.941, 8.342, 9.111], [6.418, 5.698, 6.51], [5.719, 9.681, 8.182], [3.474, 8.734, 12.519], [1.095, 9.656, 12.243], [4.353, 1.982, 8.189], [0.433, 1.247, 6.127], [5.031, 0.62, 6.08], [8.786, 10.09, 6.517], [9.966, 9.777, 12.06], [5.184, 8.739, 10.536], [0.267, 8.253, 16.797], [1.553, 7.498, 9.021], [9.752, 8.802, 6.254], [9.444, 0.815, 5.665], [1.853, 4.984, 5.688], [2.11, 4.382, 12.409], [10.447, 5.206, 10.18], [1.217, 6.3, 14.389], [9.722, 9.295, 10.482], [2.226, 2.716, 12.222], [4.502, 9.689, 11.697], [6.451, 2.747, 9.941], [0.121, 3.906, 9.258], [8.699, 10.322, 8.132], [7.521, 8.302, 9.506], [2.904, 10.172, 16.219], [7.163, 1.781, 12.691], [0.253, 6.612, 9.453], [1.678, 1.79, 9.785], [2.088, 3.343, 7.622], [3.602, 5.044, 12.36], [8.436, 9.699, 9.589], [5.014, 2.98, 9.278], [8.635, 2.907, 10.871], [3.621, 0.523, 11.235], [5.295, 6.881, 6.653], [0.936, 0.68, 21.098], [7.786, 0.488, 24.69], [7.458, 9.238, 22.877], [5.122, 5.734, 20.479], [4.86, 9.208, 20.622], [8.962, 6.752, 19.307], [10.227, 0.493, 24.639], [4.93, 9.244, 22.681], [8.897, 3.942, 19.98], [10.11, 2.229, 20.546], [1.096, 3.988, 23.166], [2.535, 3.987, 24.692], [4.977, 7.492, 24.639], [8.932, 5.738, 24.266], [0.469, 1.626, 18.795], [7.786, 3.988, 24.694], [2.209, 2.238, 22.878], [7.621, 3.786, 18.407], [10.195, 5.639, 20.504], [8.184, 1.862, 18.001], [9.666, 6.597, 17.218], [6.362, 7.524, 20.876], [2.536, 0.487, 24.692], [5.865, 9.37, 18.905], [2.376, 6.947, 15.286], [8.583, 1.061, 20.709], [7.458, 2.239, 22.879], [3.681, 5.737, 24.267], [3.682, 9.236, 24.266], [6.346, 3.989, 23.167], [7.81, 7.341, 16.973], [7.317, 7.803, 18.875], [7.374, 0.553, 19.326], [2.208, 9.238, 22.877], [6.046, 0.541, 20.996], [3.593, 0.234, 20.715], [5.746, 3.89, 21.014], [3.828, 7.518, 20.705], [3.147, 2.13, 19.19], [3.442, 5.21, 19.626], [8.962, 4.644, 17.22], [5.033, 1.843, 14.206], [4.672, 2.11, 20.507], [1.095, 0.488, 23.166], [8.932, 2.238, 24.267], [10.227, 3.993, 24.636], [10.181, 2.245, 22.682], [6.343, 5.624, 18.807], [7.787, 7.488, 24.691], [1.096, 7.488, 23.164], [8.932, 9.238, 24.266], [2.536, 7.486, 24.69], [10.18, 9.247, 22.68], [10.18, 5.747, 22.68], [1.977, 0.455, 19.476], [10.309, 6.084, 15.174], [8.413, 9.467, 18.729], [2.371, 6.941, 19.46], [2.208, 5.737, 22.877], [2.256, 8.463, 16.779], [6.346, 7.488, 23.166], [0.197, 2.013, 15.574], [6.345, 0.487, 23.165], [0.79, 3.976, 21.003], [7.459, 5.737, 22.88], [10.227, 7.493, 24.637], [0.99, 7.131, 20.974], [3.681, 2.237, 24.268], [4.931, 2.244, 22.683], [4.976, 3.992, 24.639], [4.977, 0.49, 24.638], [4.93, 5.747, 22.682], [1.522, 4.716, 13.884], [2.138, 1.168, 14.445], [3.456, 7.181, 17.72], [1.569, 3.574, 17.625], [9.028, 3.511, 14.892], [0.734, 5.876, 18.614], [1.088, 4.954, 11.32], [5.657, 10.128, 12.755], [2.056, 9.037, 18.823], [5.051, 5.78, 16.344], [5.877, 2.202, 18.873], [7.588, 7.177, 12.365], [9.304, 10.428, 16.402], [5.248, 1.968, 16.528], [6.175, 5.329, 13.843], [3.755, 3.257, 16.259], [5.415, 4.009, 12.578], [6.56, 4.956, 11.109]]}, "structure_after_r2SCAN": {"cell_angstrom": [10.5, 10.5, 30.0], "elements": "O Si O Si O O O Si Si Si Si O O O O O O O Si O O O O O O O O Si Si O O O Si Si Si Si O O O O O Si O Si Si O O Si O O O Si Si Si O O Si O O O O O O O O O O Si Si O O Si O O O Hf Hf O O O O Hf Hf O O Hf O O O Hf Hf O Hf O O O O O O Hf Hf Hf O Hf Hf O O O O O O O O O Hf Hf Hf O O O O Hf Hf O O O Hf O O Hf O Hf Hf O Hf O O O O Hf O O O O O Ba O Ba Ba O O O O Ba O Ba Ba Po O O Po O", "tags": "000111001000100001110011001000101100001100001110000111111100111110111110122111221122221221111121112222111211111111122221222222111121212122122222111111111111111111", "positions_angstrom": [[5.39, 8.342, 5.939], [2.246, 3.444, 6.023], [2.34, 6.485, 8.007], [1.935, 8.256, 11.999], [8.976, 5.265, 10.715], [1.136, 7.075, 12.769], [1.194, 2.421, 5.306], [0.856, 8.887, 6.522], [7.689, 4.123, 10.183], [4.861, 2.137, 6.638], [2.404, 6.354, 6.378], [0.125, 1.775, 7.631], [9.084, 8.986, 13.079], [1.341, 10.381, 6.084], [5.27, 7.155, 8.255], [6.27, 3.005, 6.65], [5.158, 4.375, 8.498], [3.86, 2.985, 10.452], [2.792, 1.838, 10.888], [6.334, 3.139, 16.373], [3.773, 2.955, 5.731], [7.704, 4.504, 8.534], [9.616, 0.886, 12.033], [6.952, 0.353, 14.917], [3.962, 6.274, 6.01], [1.108, 8.76, 8.119], [2.22, 7.964, 10.414], [6.443, 4.4, 7.503], [5.823, 9.786, 6.553], [7.312, 9.922, 5.964], [7.632, 0.296, 10.428], [1.628, 7.661, 5.783], [6.192, 0.756, 13.591], [8.223, 1.457, 11.394], [0.986, 2.712, 8.611], [5.941, 8.342, 9.111], [6.418, 5.698, 6.51], [5.719, 9.681, 8.182], [3.423, 8.682, 12.526], [1.065, 9.624, 12.238], [4.353, 1.982, 8.189], [0.433, 1.247, 6.127], [5.031, 0.62, 6.08], [8.786, 10.09, 6.517], [9.938, 9.776, 12.026], [5.093, 8.687, 10.466], [-0.031, 7.85, 16.656], [1.553, 7.498, 9.021], [9.752, 8.802, 6.254], [9.444, 0.815, 5.665], [1.853, 4.984, 5.688], [2.125, 4.255, 12.396], [10.501, 5.193, 10.193], [0.997, 6.186, 14.194], [9.723, 9.278, 10.455], [2.187, 2.591, 12.229], [4.456, 9.606, 11.646], [6.405, 2.77, 9.98], [0.121, 3.906, 9.258], [8.699, 10.322, 8.132], [7.518, 8.288, 9.458], [2.196, 10.106, 16.755], [7.18, 1.717, 12.63], [0.273, 6.608, 9.474], [1.651, 1.755, 9.76], [2.088, 3.343, 7.622], [3.614, 4.881, 12.484], [8.426, 9.66, 9.574], [4.983, 2.986, 9.29], [8.628, 2.89, 10.812], [3.576, 0.44, 11.18], [5.295, 6.881, 6.653], [0.731, 0.11, 20.808], [7.563, -0.14, 24.455], [7.235, 8.61, 22.642], [4.916, 5.124, 20.242], [4.619, 8.593, 20.405], [8.757, 6.231, 19.092], [10.004, -0.135, 24.404], [4.706, 8.617, 22.445], [8.709, 3.406, 19.754], [9.898, 1.629, 20.335], [0.873, 3.36, 22.93], [2.312, 3.359, 24.457], [4.753, 6.865, 24.404], [8.709, 5.111, 24.03], [0.142, 1.062, 18.509], [7.563, 3.36, 24.459], [1.986, 1.61, 22.642], [7.546, 3.423, 18.13], [9.979, 5.059, 20.32], [7.822, 1.412, 17.81], [9.449, 6.176, 17.102], [6.146, 6.915, 20.624], [2.313, -0.14, 24.456], [5.614, 8.767, 18.668], [2.098, 6.843, 15.135], [8.323, 0.533, 20.465], [7.235, 1.612, 22.643], [3.458, 5.11, 24.031], [3.458, 8.609, 24.03], [6.123, 3.362, 22.932], [7.569, 6.787, 16.767], [7.079, 7.276, 18.672], [7.104, 0.008, 19.114], [1.985, 8.61, 22.642], [5.798, -0.091, 20.774], [3.351, -0.41, 20.332], [5.49, 3.265, 20.738], [3.614, 6.878, 20.545], [2.784, 1.697, 19.17], [3.32, 4.685, 19.187], [8.915, 4.176, 16.929], [4.94, 1.741, 13.918], [4.363, 1.488, 20.332], [0.872, -0.139, 22.931], [8.709, 1.611, 24.032], [10.004, 3.366, 24.401], [9.958, 1.618, 22.446], [6.197, 5.062, 18.594], [7.564, 6.86, 24.456], [0.873, 6.861, 22.928], [8.708, 8.61, 24.031], [2.313, 6.859, 24.454], [9.957, 8.62, 22.445], [9.956, 5.119, 22.445], [1.72, -0.076, 19.12], [9.978, 5.969, 14.732], [8.163, 8.952, 18.492], [2.158, 6.394, 19.282], [1.985, 5.109, 22.642], [1.922, 8.151, 16.788], [6.122, 6.861, 22.93], [0.143, 1.758, 15.345], [6.122, -0.14, 22.93], [0.583, 3.398, 20.742], [7.236, 5.11, 22.644], [10.004, 6.866, 24.401], [0.784, 6.512, 20.784], [3.458, 1.61, 24.032], [4.708, 1.616, 22.448], [4.753, 3.365, 24.403], [4.754, -0.138, 24.402], [4.706, 5.119, 22.447], [1.402, 4.606, 13.796], [2.192, 0.941, 14.489], [3.232, 6.87, 17.554], [1.391, 3.092, 17.565], [9.001, 3.196, 14.556], [0.521, 5.387, 18.39], [1.21, 4.887, 11.242], [5.661, 10.023, 12.633], [1.631, 8.39, 18.8], [4.708, 5.283, 16.28], [5.444, 1.446, 18.601], [7.984, 6.796, 12.958], [9.274, 10.231, 16.332], [5.182, 1.535, 16.477], [6.188, 4.981, 13.952], [3.582, 2.704, 16.223], [5.434, 3.849, 12.556], [6.645, 4.946, 11.213]]}, "run_times": ["melt and quench of 2 cells with the learned potential PET-MAD, 64 runs (162 atoms): 1,970 to 12,846 s each on 4 vCPUs (AMD EPYC, Intel Xeon).", "r²SCAN relaxation, 128 runs (162 atoms): 371 to 2,532 s each on 16 vCPUs (AMD EPYC, Intel Xeon).", "HSE06 single point, 4 runs (162 atoms): 584 to 1,464 s each on 16 vCPUs (AMD EPYC, Intel Xeon)."]}